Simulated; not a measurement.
{"formula": "Sr2ZnGe2OS6", "space_group": "P-42_1m", "property": "Seebeck coefficient against doping and temperature", "of": {"carriers": "electrons"}, "method": {"name": "Boltzmann equation at a constant relaxation time, on r²SCAN's bands with spin–orbit coupling", "program": "The DFT code and BoltzTraP2 26.3.1", "known_error": "In our only tests with gaps over 1 eV in r²SCAN, on three oxides and TiCoSb, whose gaps reach 2.2 eV, it fell short of all 14 measured coefficients, typically by a third. Our checks add no k-points between the lines that a note describes, so a value can occasionally be off by several times what they show, above all where many bands cross near an edge, as in a supercell."}, "notes": ["Each mass is that of one parabolic band with as many electrons and the same conductivity or Seebeck coefficient.", "The values without an axis are for grains of all orientations side by side.", "While one sign of carrier conducts, the coefficient depends on how the relaxation time changes with energy, and not on its length. The second set of values has scattering in proportion to the density of states, which in doped crystals missed measurements by more, nearly always falling short, and sometimes had the wrong sign.", "Doping only moves the Fermi level in the static crystal's bands, which is crude at 10²¹ per cm³. Phonon drag and polarons are left out, and whether the crystal can be so doped or so heated isn't calculated.", "The remaining notes are on the crystal's structure and ground state.", "The gap in r²SCAN is typically 20 to 30% too narrow, by our tests."], "values": {"net_doping_per_cm3": [1e+18, 1e+19, 1e+20, 1e+21], "seebeck_coefficient_microvolt_per_K": {"300 K": [-340, -159, -70, -26], "600 K": [-454, -265, -131, -50], "900 K": [-540, -347, -184, -72]}, "seebeck_coefficient_with_scattering_by_density_of_states_microvolt_per_K": {"300 K": [-291, -113, 21, 0], "600 K": [-375, -183, -23, -4], "900 K": [-436, -241, -69, -7]}, "seebeck_coefficient_by_axis_microvolt_per_K": {"a": {"300 K": [-341, -160, -80, -25], "600 K": [-463, -275, -146, -50], "900 K": [-555, -362, -198, -72]}, "c": {"300 K": [-338, -155, -42, -32], "600 K": [-431, -239, -82, -52], "900 K": [-494, -298, -126, -74]}}, "conductivity_over_relaxation_time_1e18_per_ohm_m_s": {"300 K": [0.089, 0.86, 6.7, 34], "600 K": [0.077, 0.75, 5.9, 33], "900 K": [0.062, 0.61, 5.2, 32]}, "conductivity_over_relaxation_time_by_axis_1e18_per_ohm_m_s": {"a": {"300 K": [0.092, 0.89, 7.4, 47], "600 K": [0.082, 0.8, 6.9, 45], "900 K": [0.07, 0.69, 6.3, 43]}, "c": {"300 K": [0.083, 0.8, 5.2, 8.1], "600 K": [0.067, 0.64, 4.1, 8.6], "900 K": [0.046, 0.44, 3.1, 9.1]}}, "fermi_level_above_the_conduction_band_bottom_eV": {"300 K": [-0.04, 0.04, 0.2, 0.48], "600 K": [-0.14, -0.01, 0.17, 0.47], "900 K": [-0.27, -0.09, 0.12, 0.45]}, "conductivity_mass_in_electron_masses": {"300 K": [0.32, 0.33, 0.42, 0.83], "600 K": [0.37, 0.38, 0.47, 0.85], "900 K": [0.45, 0.46, 0.54, 0.89]}, "seebeck_mass_in_electron_masses": {"300 K": [0.3, 0.31, 0.52, 0.85], "600 K": [0.37, 0.38, 0.55, 0.84], "900 K": [0.48, 0.49, 0.6, 0.82]}, "highest_power_factor_over_relaxation_time_1e10_W_per_m_K2_s": {"300 K": 3.9, "600 K": 11, "900 K": 20}, "doping_at_that_power_factor_per_cm3": {"300 K": 2e+20, "600 K": 2e+20, "900 K": 3e+20}, "seebeck_coefficient_at_that_power_factor_microvolt_per_K": {"300 K": -62, "600 K": -101, "900 K": -125}, "with_a_coefficient_of_at_least_100_microvolt_per_K": {"highest_power_factor_over_relaxation_time_1e10_W_per_m_K2_s": {"300 K": 2.2}, "doping_at_that_power_factor_per_cm3": {"300 K": 2e+19}, "seebeck_coefficient_at_that_power_factor_microvolt_per_K": {"300 K": -122}}, "gap_of_these_bands_eV": 2.87}, "structure": {"cell": {"a": 9.443, "c": 6.205}, "sites": [["Sr", "4e", 0.1584, 0.6584, 0.4998], ["Zn", "2a", 0, 0, 0], ["Ge", "4e", 0.3735, 0.8735, 0.0768], ["O", "2c", 0, 0.5, 0.8047], ["S", "4e", 0.3658, 0.8658, 0.7306], ["S", "8f", 0.0625, 0.1759, 0.7568]], "relaxed_in": "r²SCAN", "starting_structure": "a measured one from the Crystallography Open Database"}, "ground_state": {"method": "r²SCAN", "program": "dft", "energy_above_hull_meV_per_atom": 0, "magnetic_order": "none"}, "notes_on_the_results": {"notes": ["The bands have a gap of 2.87 eV, against a gap of 2.87 eV without spin–orbit coupling.", "Within 0.3 eV of their bottom, the conduction bands have minima at Γ (one valley) and at a point near k = (0, 0, 0.33) (2 valleys, 0.20 eV higher). Here k is in the reciprocal axes of the conventional cell. Valleys with a barrier of under 15 meV between them count as one. Where two bands cross, the interpolation can make the crossing look like a valley.", "The sums count the calculated bands' states within 1.2 eV of the band edges, with BoltzTraP2's limit on the Fermi function's argument (fd._FD_XMAX) set to 60. For the second set, our script finds the mean squared velocity at each energy in bins of 0.005 meV, on up to eight randomly shifted k-meshes.", "BoltzTraP2 interpolated the bands from 203 k-points that symmetry leaves distinct, and misses further points near the edges by about 1 meV. The crystal's lattice planes lie up to 9.4 Å apart, so each k-point near a band edge was put on a line of 12 across the zone, at right angles to those planes. As a check, the sums were repeated with lines of half as many, with other random shifts. That changes the given tables of Seebeck coefficients and conductivities by 2% or less, with a coefficient's size taken as at least 86 μV/K and at most 500.", "The highest power factor is sought among the dopings of 10¹⁷ to 10²¹ per cm³ that give the coefficient the carriers' own sign, and leave the Fermi level within 0.5 eV of the gap. At 300 K its coefficient is under 100 μV/K in size, so the carriers' own conduction of heat would leave a poor thermoelectric."]}, "run_times": {"this_property": ["r²SCAN+SOC single point with band energies, 3 runs (24 atoms, 16 k-points): from 48 s (bands at 19 k-points) to 2.2 min (bands at 66 k-points) on 16 vCPUs, summing to 3.9 min.", "r²SCAN+SOC single point with band energies (24 atoms, 16 k-points, bands at 141 k-points): 17 min on 16 vCPUs (Intel Xeon).", "BoltzTraP2, band interpolation and Boltzmann transport, 2 runs (24 atoms, 40 bands): 28 s (134 irreducible k-points) and 35 s (203 irreducible k-points) on 4 vCPUs (AMD EPYC).", "BoltzTraP2, band interpolation and search for valleys (24 atoms, 40 bands, 68 irreducible k-points): 2 s on 4 vCPUs (AMD EPYC).", "Together these used 5.6 vCPU-hours."]}}